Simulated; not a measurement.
{"material": "amorphous Hf₅₆Zr₃₉Ti₅ oxide", "nominal_atomic_percent": {"Hf": 18.67, "O": 66.67, "Ti": 1.67, "Zr": 13.0}, "how_its_cells_were_made": "The learned potential PET-MAD-S 1.6 cooled 6 melts of about 100 atoms (starting temperature 4300 to 4500 K) at 94 to 290 K/ps, with its pressure corrected to DFT's, to 45% of their starting temperature, and then to 300 K in a few ps. VASP, in r²SCAN+rVV10 without spin, then relaxed each glass's atoms and volume at 0 K. Springs kept the hot anions from pairing. So fast a quench leaves more disorder than a real glass has, and the composition may really crystallise or unmix.", "cell": "Number 4 of 6. One cell's values scatter about the glass's.", "atoms_in_the_cell": {"Hf": 19, "O": 68, "Ti": 2, "Zr": 13}, "structure": {"method": "A learned potential's quench, last relaxed in r²SCAN+rVV10 by our DFT code.", "cubic_cell_side_angstrom": 10.793, "positions_angstrom": {"Hf": [[6.96, 3.38, 2.43], [3.83, 7.88, 9.06], [0.43, 9.09, 8.79], [10.32, 9.3, 1.26], [5.27, 0.61, 4.43], [4.14, 8.01, 4.99], [9.49, 0.55, 3.79], [9.21, 3.25, 5.94], [4.46, 1.5, 1.48], [4.08, 0.26, 9.01], [9.85, 6.51, 10.41], [8.17, 6.74, 2.6], [9.61, 7.04, 6.47], [9.07, 0.52, 7.8], [6.89, 5.32, 5.22], [7.45, 9.05, 5.57], [6.96, 10.29, 1.82], [4.09, 5.34, 3.37], [1.65, 2.84, 7.62]], "O": [[3.6, 3.6, 7.54], [2.86, 6.23, 4.89], [1.11, 8.49, 2.25], [5.46, 9.44, 5.23], [6.61, 9.04, 0.17], [3.28, 0.36, 5.07], [0.39, 8.06, 10.53], [10.24, 3.05, 7.66], [0.44, 10.58, 10.72], [8.07, 7.17, 9.66], [1.13, 2.46, 9.55], [6.53, 3.87, 9.05], [4.07, 1.96, 3.39], [7.51, 10.53, 4.12], [7.99, 7.13, 4.72], [2.84, 1.12, 7.76], [9.44, 5.46, 1.45], [5.19, 9.44, 8.65], [5.59, 6.88, 9.62], [5.39, 6.48, 4.63], [2.61, 8.93, 4.16], [8.14, 3.1, 0.69], [1.01, 5.0, 2.62], [2.68, 3.9, 4.15], [10.55, 3.96, 4.64], [0.56, 5.13, 10.21], [0.24, 0.16, 7.82], [10.41, 7.26, 8.24], [2.74, 2.84, 1.25], [7.44, 10.24, 7.25], [9.47, 8.96, 5.9], [3.75, 8.33, 0.3], [0.05, 3.09, 0.84], [8.9, 0.07, 1.7], [9.15, 9.69, 9.09], [3.63, 5.46, 1.43], [6.34, 1.48, 2.73], [9.19, 1.24, 5.83], [9.78, 9.28, 3.31], [9.05, 7.83, 1.11], [8.45, 1.81, 9.22], [0.3, 1.8, 2.88], [7.38, 7.59, 7.24], [5.57, 3.15, 0.86], [2.5, 9.44, 8.75], [5.65, 4.15, 3.82], [5.6, 5.19, 6.95], [3.31, 0.67, 10.75], [5.49, 1.66, 8.87], [8.56, 5.3, 6.63], [1.21, 8.77, 6.51], [8.17, 4.83, 3.58], [2.89, 6.13, 8.82], [6.19, 0.76, 0.3], [8.64, 2.44, 3.44], [5.5, 1.48, 6.11], [6.83, 8.3, 2.5], [4.21, 7.54, 2.77], [1.49, 4.75, 6.59], [2.32, 0.34, 2.24], [0.11, 6.67, 4.93], [4.01, 7.56, 6.96], [8.9, 4.94, 9.33], [4.84, 10.3, 2.37], [7.22, 3.37, 6.0], [0.59, 10.73, 4.68], [6.6, 5.82, 1.71], [1.35, 2.0, 5.87]], "Ti": [[1.29, 5.05, 4.71], [6.77, 2.4, 10.32]], "Zr": [[10.0, 3.8, 2.58], [3.02, 9.15, 2.08], [5.55, 7.43, 1.02], [5.57, 3.01, 7.33], [7.2, 8.9, 8.98], [1.9, 4.63, 0.85], [0.58, 8.66, 4.4], [2.13, 1.72, 3.95], [1.32, 1.4, 0.67], [9.9, 3.31, 9.8], [1.8, 10.69, 6.42], [7.13, 5.75, 8.56], [3.37, 5.58, 7.03]]}}, "density": {"method": "The volume that VASP's r²SCAN+rVV10 gave after the learned potential's quench.", "known_error": "It was 4% from the measured density (root mean square) in 45 oxide glasses and dense films.", "g_per_cm3": 7.61}, "thermal_conductivity": {"method": "Calculated by the harmonic theory of Allen and Feldman, in r²SCAN+rVV10 without spin, by our plane-wave PAW DFT code. That relaxed the cell's atoms again at its volume, to 0.003 eV/Å, and found its force constants by perturbation theory, at 500 eV and Γ. They were interpolated to 4×4×4 wavevectors, with the long-ranged forces of the Born charges. A mode's diffusivity sums its couplings to the others by the heat flux, and we gave that sum's delta function a Gaussian's standard deviation of 1.1 meV, which is four spacings of the lower half of the modes. The modes have Bose–Einstein statistics, and the structure is frozen at every temperature. Anharmonicity, the long free paths of sound waves, any electrons' heat and a film's interfaces are left out.", "known_error": "It usually reads low, and it failed its check on films. For about 55 bulk oxide glasses at room temperature, it gave a median 0.8 of the measured value, and 0.65 to 1.1 for eight in ten. About a quarter of those were measured as diffusivities, which we multiplied by our own heat capacities. For 19 oxide and nitride films the median was 0.8 too, but that range was 0.5 to 1.6, and it predicted the changes between one laboratory's films no better than assuming none. In–Zn and In–Ga–Zn oxides read 0.45 to 0.75, and no oxide of Hf or Zr could be checked. Other temperatures are nearly unchecked, and the cold values can be much lower still, as Si₃N₄'s was at 100 K.", "at_300_k_w_per_m_k": 0.88, "along_x_y_and_z_at_300_k_w_per_m_k": [0.876, 0.857, 0.907], "by_temperature_w_per_m_k": {"100 K": 0.424, "150 K": 0.593, "200 K": 0.721, "250 K": 0.814, "300 K": 0.88, "400 K": 0.962, "500 K": 1.01, "600 K": 1.04}}, "dielectric_response": {"method": "Perturbation theory in r²SCAN+rVV10 by our DFT code, on a shifted 2×2×2 mesh, with the ions' part from the harmonic modes at Γ. One soft mode can dominate that part in a cell.", "known_error": "These weren't themselves checked against measurements. In 356 oxide cells both constants were a median 2% above those of a method in VASP, whose static constant erred by about 25% against measured oxides. That one was 1.6 to 1.8 times too high for five of nine films with much La or Zr, and only 0.4 to 0.6 of the four highest measured constants, those of Nb₂O₅, SrTa₂O₆, LaLuO₃ and a bismuth borate.", "electronic_dielectric_constant": 4.58, "static_dielectric_constant": 22.2, "mean_born_charges_e": {"Hf": 5.03, "O": -2.53, "Ti": 5.34, "Zr": 5.07}}, "notes_on_the_results": {"remarks": ["1 of the 6 melts showed Bragg peaks at first, and ended amorphous only when cooled again, faster."]}, "run_times": ["r²SCAN+rVV10 relaxation, perturbation theory with a field and Allen–Feldman sums in our DFT code (102 atoms): 779 s on 16 vCPUs (AMD EPYC)."]}